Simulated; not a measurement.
{"formula": "CaIr6Si4", "space_group": "P-6m2", "property": "Bader charges", "method": {"name": "r²SCAN, with Bader's analysis of the density", "program": "our DFT code", "known_error": "In our tests on over 100 crystals, our DFT code's and VASP's mean charges of an element differed by 0.01 e in the median, and by about 0.3 e at most, in perchlorates, where our DFT code's match a calculation with all the electrons."}, "notes": ["Sites are numbered by element in the order of the structure's list, and are given only where an element's atoms differ by 0.05 e or more.", "A Bader charge is not an oxidation state: in a salt it's usually smaller, and in an alloy it also counts how the atoms share the space.", "Our own script averages the atoms' charges, and gives any maximum of the density on a bond between two like atoms of a non-metal or metalloid to those atoms.", "Electrons between the atoms, as in an electride, count as an atom's unless the density has a maximum there.", "The values leave out spin–orbit coupling."], "values": {"mean_charges_e": {"Ca": 1.41, "Ir": -1.05, "Si": 1.22}, "charges_of_unlike_sites_e": {"Ir1": -0.95, "Ir2": -1.15, "Si1": 1.56, "Si2": 1.11}, "mean_basin_volumes_Å3": {"Ca": 11.8, "Ir": 18.8, "Si": 9.1}}, "structure": {"cell": {"a": 7.002, "c": 3.798}, "sites": [["Ca", "1a", 0, 0, 0], ["Ir", "3j", 0.5332, 0.4668, 0], ["Ir", "3k", 0.1989, 0.8011, 0.5], ["Si", "1c", "1/3", "2/3", 0], ["Si", "3k", 0.8038, 0.1962, 0.5]], "relaxed_in": "r²SCAN", "starting_structure": "a calculated one from the Alexandria database"}, "ground_state": {"method": "r²SCAN", "program": "our DFT code", "energy_above_hull_meV_per_atom": 6, "magnetic_order": "none"}, "run_times": {"this_property": ["Our DFT code, r²SCAN single point with Bader charges (11 atoms, 637 k-points): 62 s on 4 vCPUs (AMD EPYC)."]}}